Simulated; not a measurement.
{"formula": "PbTiO3", "space_group": "P4mm", "property": "barrier to an ion's migration", "of": {"ion": "O", "charge": -2, "mechanism": "vacancy", "path": "the easiest that leads in all three directions"}, "method": {"name": "r²SCAN in a supercell, on paths from nudged elastic bands in the learned potential PET-MAD", "program": "The DFT code, with UPET 0.3.1 and ASE 3.30 for the paths", "known_error": "For doubly charged ions in crystals without moments we have compared only four barriers with measurements, which plain r²SCAN missed by 0.1 to 0.3 eV, three of them too low."}, "notes": ["The barrier is the least energy, above the lowest form of one isolated vacancy, at which the hops that were found join into one network in three directions. The energy to make the vacancy, its binding to other defects, and zero-point motion are left out.", "The supercell has 80 atoms and repeats every 10.9 Å, with the crystal's lattice held. The vacancy is made by removing O²⁻, against a uniform background charge, so no polaron goes with it.", "The potential's own values come from structures that the learned potential PET-MAD relaxed and DFT didn't. The potential was trained on r²SCAN, and has no notion of charge.", "Within one search, any second potential only recalculates the energies, with no atom moved, and its figures aren't given here.", "An element's sites are numbered in the order in which the structure lists them.", "Fixed settings of the search for hops, unless a run says otherwise: BFGS relaxes the defect's forms to 0.015 eV/Å or for 150 steps, whichever comes first. A band starts with 5 to 9 images between its ends, and has springs of 1 eV/Å² and the improved tangent. FIRE moves it to 0.3 eV/Å or for 25 steps, and then, with its top image climbing and looser limits for the others, to 0.04 eV/Å or for 80 steps. A band that passes a resting place is split there. A top image that hasn't settled is then moved on its own, by BFGS. A hop is given up if its ends relax to other places, if over 0.12 eV/Å is left on its top image, or if an atom jumps over 2.2 Å between images. In a larger cell BFGS relaxes each form and saddle to 0.01 eV/Å or for 110 steps, with a saddle kept from moving along its band. Any band still running 120 minutes into the search is stopped, and so is any relaxation at 180 minutes.", "Fixed settings of DFT's correction of a hop: it takes up to 10 quasi-Newton steps, which start from the potential's force constants and move no atom over 0.2 Å. They end once the next is predicted to change the energy by under 0.02 eV, or 0.06 after the last that is allowed, and that change is added. A saddle whose first forces reach 0.15 eV/Å (rms) is also tested by a step off it.", "The values leave out spin–orbit coupling.", "The remaining notes are on the crystal's structure and ground state.", "The gap in r²SCAN is typically 20 to 30% too narrow, by our tests."], "caution": "Some of these results are doubtful; see the notes after them.", "structure": {"cell": {"a": 3.842, "c": 4.486}, "sites": [["Pb", "1a", 0, 0, 0], ["Ti", "1b", 0.5, 0.5, 0.4515], ["O", "1b", 0.5, 0.5, 0.8396], ["O", "2c", 0.5, 0, 0.3486]], "relaxed_in": "r²SCAN", "starting_structure": "a measured one from the Crystallography Open Database"}, "values": {"barrier_in_all_three_directions_eV": 1.42, "hops_calculated_in_DFT": [{"between": "O1 and O2", "length_Å": 2.98, "direction": "along ⟨101⟩", "saddle_above_the_lowest_form_eV": 1.42}], "energy_above_the_lowest_form_eV": {"O1": 0.0, "O2": 0.39}, "neighbours_of_the_moving_ion": {"at_the_limiting_saddle": "1 Ti at 1.98 Å and 2 Pb at 2.42 Å", "nearest_other_atom_there": "Ti at 2.62 Å", "nearest_Ti_there_had_they_not_moved": "2.28 Å", "nearest_Ti_when_it_is_on_its_lattice_site": "2 at 1.98 Å"}, "by_the_learned_potential_alone": {"barrier_in_all_three_directions_without_size_correction_eV": null, "energies_along_the_limiting_hop_without_size_correction_eV": [0.0, 0.29, 0.9, 1.14, 1.29, 1.48, 0.58], "limiting_hop_bows_by_Å": 0.0}}, "ground_state": {"method": "r²SCAN", "program": "dft", "energy_above_hull_meV_per_atom": 0, "magnetic_order": "none"}, "notes_on_the_results": {"notes": ["As the potential relaxes it in this supercell, without DFT, the vacancy is lowest at O1. It is 0.58 eV higher at O2.", "The path also needs 1 other kind of hop, with a lower saddle, which this calculation left to the potential.", "The barrier isn't corrected for the strain between the defect and its periodic copies, which is often worth 0.1 eV. The potential's correction, from a cell of 320 atoms (15.4 Å), wasn't applied, since its energies, on structures that it relaxed and DFT didn't, shift there against each other by up to 0.15 eV, which is more than strain would explain, so the cell's size may matter more than usual.", "On the potential's vacancy and saddle, r²SCAN found forces of 0.15 eV/Å (rms). Relaxing them in r²SCAN moved atoms by up to 0.10 Å. That took 1 step for the vacancy and 1 step for the saddle.", "The easiest path, which crosses the crystal in the ab plane, takes 0.69 eV, by a calculation that rests partly on structures which only the potential relaxed.", "The potential's own barrier has no value, since the vacancy's forms shift against each other by 0.15 eV between supercells of 80 and 320 atoms. Taken as they stand, its energies give 1.48 eV in this supercell.", "The search follows a limited number of forms and hops, and can miss a lower path. Of 6 candidate hops, 5 were followed to a saddle.", "The remaining notes are on the crystal's structure and ground state.", "Its cell's c ends 8% longer than in the measured structure from which it began, which is beyond the usual error."]}, "run_times": {"this_property": ["The learned potential PET-MAD, relaxations and nudged elastic bands for a vacancy's hops (79 atoms, at least 5 paths, minima and saddles relaxed again with 319 atoms): 15 min on 16 vCPUs (AMD EPYC).", "The learned potential PET-MAD, finite-difference Hessian to precondition DFT's steps, 3 runs (79 atoms): 62 s to 1.9 min each on 4 vCPUs (AMD EPYC), summing to 4.7 min.", "r²SCAN single point, 7 runs (79 atoms, 1 k-point, charged cell): 40 to 78 s each on 4 vCPUs (Intel Xeon), summing to 7.0 min.", "Together these used 4.8 vCPU-hours."]}}